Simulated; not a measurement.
{"formula": "NdB2C2", "space_group": "P4/mbm", "property": "plasma frequency and Fermi velocity", "method": {"name": "r²SCAN", "program": "Our DFT code and BoltzTraP2 26.3.1", "known_error": "In our tests on 28 metals, its plasma frequencies missed the measured ones by 13% in the median and were mostly too high, most of all in the magnets Fe and FeSn, at 1.7 and 2.6 times the measured."}, "notes": ["BoltzTraP2 interpolated the bands from 180 irreducible k-points. The sums over the Fermi surface are at 300 K, without spin–orbit coupling. The plasma frequency is Drude's, unscreened. All electrons are taken to have one mean free path λ, which isn't calculated. Correlations that make electrons heavier are left out.", "The remaining notes are on the crystal's structure and ground state.", "Nd is calculated as trivalent, with its 4f electrons held in the core, so their moment and levels are left out. Its PAW file is pslibrary's, regenerated with an added f projector that was set by agreement with VASP."], "values": {"plasma_frequency_eV": 5.2, "rms_fermi_velocity_1e5_m_per_s": 7.84, "resistivity_times_mean_free_path_1e-16_ohm_m2": 15.3, "lowest_plasma_frequency_eV": 5.01, "highest_plasma_frequency_eV": 5.3, "resistivity_times_mean_free_path_along_best_axis_1e-16_ohm_m2": 15.1, "resistivity_times_mean_free_path_along_worst_axis_1e-16_ohm_m2": 15.6}, "structure": {"cell": {"a": 5.379, "c": 3.835}, "sites": [["Nd", "2a", 0, 0, 0], ["B", "4h", 0.1378, 0.6378, 0.5], ["C", "4h", 0.3391, 0.8391, 0.5]], "relaxed_in": "r²SCAN", "starting_structure": "a measured one from the Crystallography Open Database"}, "ground_state": {"method": "r²SCAN", "program": "our DFT code", "energy_above_hull_meV_per_atom": 0, "magnetic_order_without_4f_moments": "none"}, "notes_on_the_results": {"notes": ["The plasma frequency is 5.30 eV in the ab plane and 5.01 along c, with a root mean square of 5.20.", "The resistivity times λ is 15.1 × 10⁻¹⁶ Ω m² in the ab plane and 15.6 along c, with a harmonic mean of 15.3."]}, "run_times": {"this_property": ["Our DFT code, r²SCAN single point with band energies (10 atoms, 384 k-points, bands at 80 k-points): 10 s on 4 vCPUs (AMD EPYC).", "Our DFT code, r²SCAN single point with band energies, 2 runs (10 atoms, 384 k-points): 7 s (bands at 320 k-points) and 8 s (bands at 180 k-points) on 16 vCPUs (AMD EPYC).", "BoltzTraP2, band interpolation and Boltzmann transport, 2 runs (10 atoms, 2 bands): 6 s (80 irreducible k-points) and 7 s (180 irreducible k-points) on 4 vCPUs (AMD EPYC).", "Together these used 5.5 vCPU-minutes."]}}